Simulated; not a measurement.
{"formula": "Mn2NbGa", "space_group": "Fm-3m", "property": "plasma frequency and Fermi velocity", "method": {"name": "r²SCAN", "program": "The DFT code and BoltzTraP2 26.3.1", "known_error": "In our tests on 28 metals, its plasma frequencies missed the measured ones by 13% in the median and were mostly too high, most of all in the magnets Fe and FeSn, at 1.7 and 2.6 times the measured."}, "notes": ["BoltzTraP2 interpolated the bands from 120 irreducible k-points. The sums over the Fermi surface are at 300 K, without spin–orbit coupling. The plasma frequency is Drude's, unscreened. All electrons are taken to have one mean free path λ, which isn't calculated. Correlations that make electrons heavier are left out.", "These are the figures of the magnetic order that is given, and can change much with that order.", "The remaining notes are on the crystal's structure and ground state.", "r²SCAN can give a metal moments that are too large, or that the real one lacks, and can choose the wrong order.", "r²SCAN's large moments on Mn made several metals' volumes over 5% too large in our tests."], "values": {"plasma_frequency_eV": 4.44, "rms_fermi_velocity_1e5_m_per_s": 4.39, "resistivity_times_mean_free_path_1e-16_ohm_m2": 11.2, "spin_polarisation_of_current_percent": 1}, "structure": {"cell": {"a": 6.211}, "sites": [["Mn", "8c", 0.25, 0.25, 0.25], ["Nb", "4a", 0, 0, 0], ["Ga", "4b", 0.5, 0.5, 0.5]], "relaxed_in": "r²SCAN", "starting_structure": "a calculated one from the Materials Project"}, "ground_state": {"method": "r²SCAN", "program": "dft", "energy_above_hull_meV_per_atom": 51, "magnetic_order": "ferrimagnetic"}, "notes_on_the_results": {"notes": ["The mean plasma frequency is 3.15 eV for the majority spin and 3.13 eV for the minority spin, which add in squares. In these sums the two spins have 0.31 and 0.28 states per eV and atom, with root-mean-square velocities of 4.30 and 4.48 × 10⁵ m/s. With one relaxation time, the current's spin polarisation is 1%, in favour of the majority spin."]}, "run_times": {"this_property": ["r²SCAN single point with band energies, 3 runs (4 atoms, 15×15×15 k-mesh, spin-polarised): from 10 s (bands at 56 k-points) to 13 s (bands at 320 k-points) on 4 vCPUs (AMD EPYC), summing to 35 s.", "BoltzTraP2, band interpolation and Boltzmann transport, 2 runs (4 atoms): 8 s (5 bands, 56 irreducible k-points) and 8 s (6 bands, 120 irreducible k-points) on 4 vCPUs (Intel Xeon).", "Together these used 3.4 vCPU-minutes."]}}